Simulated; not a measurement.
{"material": "amorphous Ti₀.₈Y₀.₂O₁.₉ on monolayer WSe₂", "family": "amorphous insulators on monolayer channels", "design": {"channel": "WSe2", "host": "Ti", "guest": "Y", "share": 0.2, "nitrogen": 0}, "what": "one cell of amorphous Ti₀.₈Y₀.₂O₁.₉", "formula": "Ti32Y8O76", "method": "Quenched from the melt with the learned potential PET-MAD, which also gave the vibrations, and relaxed with its cell in r²SCAN (our DFT code). The gap with vibrations is from one snapshot, so its difference from the gap at rest is noisy. A gap is at Γ. It passes over one filled level for every 20 anions, and up to as many empty ones that are spread over fewer than ten atoms. The number of empty levels that are passed over is 1 in r²SCAN, 1 in HSE06, and in dielectric-dependent PBE0 1 at rest and 2 in the snapshot. So those four gaps may not all end on the same level. With 1 empty level passed over in each, and the same filled ones, the gaps would be 3.38, 4.56, 4.99 and 4.63 eV. Our DFT code is version 0.2.0, and VASP is version 6.6.1, in our patched build r10. PET-MAD gives forces in two ways, as the gradient of its energy and by a quicker direct prediction, which needn't agree with it. This cell was quenched with the gradient, and the glasses in the method's own check against measurements with the direct forces. The optical permittivity is from r²SCAN in VASP.", "check_against_measurements": {"summary": "This method failed its check, against 20 barriers for holes by photoemission on MoS₂ and WS₂ of one or more layers. A change of insulator was 1.31 eV off (root mean square), where 0.5 was allowed and predicting no change gives 1.28. The values were 1.0 eV off, and the worst, one each of TiO₂ and ZnO, 2.5 eV. Three changes of channel on silica were 0.95 eV off, against 0.57. Six conduction edges by internal photoemission were from 0.4 eV too low to 1.4 eV too high. These figures are from before hydrogen was tethered to the anions in the melt. The channel's gap, which the barrier for electrons subtracts, is unchecked, as are the density, the permittivity and the bonds.", "properties": {}}, "caveats": ["By our own rule, a cell is partly crystallised if its cations' strongest Bragg peak is over half a perfect crystal's. Glassy ones have 0.15 to 0.4 of it, and some lie between.", "The hybrid's gaps of these glasses can miss those of real films by about 2 eV either way. Silica's is 9.9 eV against a measured 8.9 (Afanas'ev and Stesmans, 2000)."], "quench_ps": 14.7, "partly_crystallised": false, "density_g_cm3": 3.895, "optical_permittivity_zz": 4.655, "gap_ev": {"r2scan": 3.38, "hse06": 4.562, "dielectric_dependent_pbe0": 4.991, "dielectric_dependent_pbe0_with_vibrations": 4.824}, "cations": {"Ti": {"anions_around": 5.438, "median_bond_angstrom": 1.91}, "Y": {"anions_around": 7.625, "median_bond_angstrom": 2.368}}, "largest_force_left_ev_angstrom": 0.042, "structure_from_learned_potential": {"lattice_angstrom": [[11.457, 0.0, 0.0], [0.0, 11.457, 0.0], [0.0, 0.0, 11.457]], "sites_fractional": [["O", 0.323, 0.8233, 0.8977], ["O", 0.8955, 0.3295, 0.6869], ["O", 0.4425, 0.2821, 0.5729], ["O", 0.2296, 0.5586, 0.5204], ["Ti", 0.5999, 0.2498, 0.5712], ["O", 0.4865, 0.0013, 0.7656], ["O", 0.9836, 0.0235, 0.301], ["Ti", 0.9085, 0.6082, 0.3593], ["Y", 0.8858, 0.503, 0.8071], ["Ti", 0.0246, 0.8795, 0.3497], ["O", 0.9832, 0.9365, 0.5209], ["Ti", 0.9251, 0.7886, 0.8869], ["Ti", 0.2671, 0.055, 0.1444], ["O", 0.229, 0.0149, 0.8225], ["Ti", 0.1439, 0.0848, 0.6918], ["O", 0.3993, 0.2758, 0.8431], ["Ti", 0.6988, 0.5117, 0.5119], ["Y", 0.3857, 0.1794, 0.3912], ["Ti", 0.143, 0.6172, 0.6504], ["Ti", 0.002, 0.5916, 0.1144], ["O", 0.0615, 0.4963, 0.7169], ["O", 0.0518, 0.3554, 0.4816], ["O", 0.8014, 0.1083, 0.8204], ["O", 0.2747, 0.4117, 0.6779], ["Ti", 0.4016, 0.6588, 0.8286], ["Ti", 0.9165, 0.2242, 0.8421], ["O", 0.3551, 0.793, 0.5366], ["O", 0.3889, 0.0126, 0.4848], ["O", 0.5191, 0.7663, 0.8118], ["O", 0.7985, 0.3394, 0.8852], ["O", 0.1706, 0.6426, 0.0908], ["Ti", 0.8939, 0.3343, 0.5313], ["O", 0.6528, 0.123, 0.6534], ["O", 0.0454, 0.7967, 0.2022], ["O", 0.1058, 0.9943, 0.0979], ["O", 0.4596, 0.529, 0.7612], ["Y", 0.555, 0.9709, 0.5642], ["Ti", 0.7421, 0.8076, 0.4367], ["O", 0.2666, 0.6899, 0.7375], ["O", 0.0594, 0.7285, 0.7544], ["O", 0.6951, 0.9213, 0.7183], ["O", 0.1665, 0.905, 0.6539], ["O", 0.9276, 0.8958, 0.7562], ["O", 0.6491, 0.4954, 0.2131], ["O", 0.2937, 0.5294, 0.3161], ["Ti", 0.6508, 0.663, 0.232], ["O", 0.5125, 0.6828, 0.2864], ["O", 0.0226, 0.2214, 0.194], ["O", 0.8679, 0.6147, 0.2064], ["O", 0.4008, 0.046, 0.9839], ["O", 0.4095, 0.451, 0.1144], ["O", 0.6038, 0.9951, 0.1777], ["Y", 0.8444, 0.0371, 0.6238], ["Ti", 0.9771, 0.8105, 0.6212], ["O", 0.9627, 0.6309, 0.9709], ["O", 0.9805, 0.4354, 0.0934], ["Y", 0.4114, 0.6375, 0.4407], ["O", 0.5784, 0.1494, 0.4372], ["O", 0.055, 0.5456, 0.3191], ["O", 0.6492, 0.7369, 0.083], ["O", 0.4124, 0.1362, 0.1841], ["Ti", 0.4599, 0.9127, 0.8891], ["Ti", 0.2996, 0.1517, 0.8928], ["O", 0.1837, 0.1075, 0.5413], ["Ti", 0.7137, 0.8759, 0.102], ["O", 0.7302, 0.6359, 0.394], ["O", 0.5448, 0.5293, 0.5149], ["O", 0.6052, 0.7873, 0.5218], ["O", 0.0303, 0.3468, 0.8875], ["O", 0.6254, 0.2263, 0.1655], ["O", 0.2311, 0.4706, 0.9021], ["O", 0.7453, 0.5458, 0.6579], ["O", 0.0934, 0.8319, 0.9403], ["O", 0.5957, 0.3366, 0.7266], ["Ti", 0.1561, 0.8258, 0.0952], ["Ti", 0.6388, 0.3117, 0.8827], ["Ti", 0.1648, 0.3858, 0.7875], ["Ti", 0.9712, 0.0774, 0.1293], ["O", 0.1986, 0.3922, 0.1251], ["O", 0.7136, 0.3452, 0.508], ["Ti", 0.5615, 0.3851, 0.1576], ["Y", 0.0785, 0.1781, 0.388], ["O", 0.2275, 0.0939, 0.289], ["Ti", 0.1577, 0.4656, 0.4136], ["O", 0.2197, 0.1857, 0.022], ["Ti", 0.2807, 0.5316, 0.0384], ["O", 0.6114, 0.9432, 0.955], ["O", 0.1761, 0.8677, 0.3914], ["O", 0.0427, 0.6783, 0.5452], ["Ti", 0.0684, 0.3109, 0.0619], ["Y", 0.6769, 0.7245, 0.7048], ["O", 0.7319, 0.9714, 0.4583], ["Ti", 0.4261, 0.3733, 0.7176], ["O", 0.5913, 0.4024, 0.9946], ["O", 0.9681, 0.1695, 0.9875], ["O", 0.1939, 0.2203, 0.7745], ["O", 0.4626, 0.3391, 0.294], ["O", 0.8689, 0.4835, 0.4576], ["O", 0.6035, 0.1646, 0.9327], ["O", 0.8187, 0.6871, 0.8226], ["Ti", 0.5395, 0.1061, 0.0888], ["O", 0.8851, 0.1849, 0.4714], ["O", 0.9951, 0.1274, 0.7182], ["O", 0.2317, 0.3174, 0.3608], ["Ti", 0.6589, 0.0382, 0.8199], ["Ti", 0.3222, 0.3961, 0.2426], ["Ti", 0.2647, 0.9137, 0.5134], ["O", 0.3895, 0.6272, 0.9816], ["O", 0.9095, 0.7696, 0.3831], ["O", 0.8231, 0.7781, 0.5833], ["Y", 0.7207, 0.0959, 0.3055], ["O", 0.2901, 0.8942, 0.1445], ["O", 0.7225, 0.8249, 0.266], ["O", 0.8205, 0.0366, 0.1474], ["O", 0.8438, 0.8585, 0.0013], ["Ti", 0.1897, 0.8363, 0.8077]]}, "structure_after_r2scan": {"lattice_angstrom": [[11.624, -0.487, -0.167], [-0.487, 11.48, 0.033], [-0.167, 0.033, 11.072]], "sites_fractional": [["O", 0.31, 0.8204, 0.9157], ["O", 0.888, 0.3415, 0.6842], ["O", 0.4463, 0.277, 0.5734], ["O", 0.2208, 0.5663, 0.5192], ["Ti", 0.5999, 0.2449, 0.5734], ["O", 0.4837, 0.9912, 0.7614], ["O", 0.9664, 0.0223, 0.3081], ["Ti", 0.9233, 0.6273, 0.3779], ["Y", 0.8946, 0.5164, 0.8053], ["Ti", 0.0368, 0.8862, 0.29], ["O", 0.0056, 0.9863, 0.5609], ["Ti", 0.9246, 0.7952, 0.8985], ["Ti", 0.2567, 0.0499, 0.1615], ["O", 0.2214, 0.0068, 0.8079], ["Ti", 0.1208, 0.0761, 0.6815], ["O", 0.3976, 0.266, 0.8445], ["Ti", 0.7041, 0.513, 0.5063], ["Y", 0.3727, 0.1796, 0.4061], ["Ti", 0.1306, 0.6247, 0.6397], ["Ti", 0.9959, 0.5957, 0.1272], ["O", 0.0709, 0.4931, 0.7081], ["O", 0.0446, 0.3595, 0.476], ["O", 0.8002, 0.1107, 0.8262], ["O", 0.2767, 0.3842, 0.6638], ["Ti", 0.3936, 0.6418, 0.8172], ["Ti", 0.9187, 0.2351, 0.8359], ["O", 0.374, 0.7899, 0.5172], ["O", 0.3753, 0.0142, 0.5042], ["O", 0.5015, 0.7633, 0.7945], ["O", 0.8062, 0.3484, 0.8898], ["O", 0.1893, 0.6287, 0.0777], ["Ti", 0.8888, 0.3392, 0.5234], ["O", 0.6486, 0.1198, 0.6592], ["O", 0.0572, 0.7591, 0.1774], ["O", 0.0821, 0.9776, 0.1328], ["O", 0.463, 0.5272, 0.7467], ["Y", 0.5467, 0.959, 0.5599], ["Ti", 0.7469, 0.8189, 0.4335], ["O", 0.2579, 0.6924, 0.7356], ["O", 0.0483, 0.7254, 0.748], ["O", 0.6901, 0.9179, 0.7232], ["O", 0.1705, 0.8815, 0.6361], ["O", 0.9497, 0.9045, 0.7663], ["O", 0.6548, 0.4897, 0.2295], ["O", 0.299, 0.53, 0.3105], ["Ti", 0.6684, 0.6597, 0.2245], ["O", 0.5311, 0.6758, 0.275], ["O", 0.0194, 0.2205, 0.2023], ["O", 0.8694, 0.6199, 0.2141], ["O", 0.4048, 0.0389, 0.9792], ["O", 0.4134, 0.4429, 0.1105], ["O", 0.5986, 0.9918, 0.1827], ["Y", 0.8379, 0.0319, 0.6325], ["Ti", 0.988, 0.8295, 0.6174], ["O", 0.9614, 0.6324, 0.9728], ["O", 0.9747, 0.4341, 0.1082], ["Y", 0.4325, 0.636, 0.4317], ["O", 0.5684, 0.1431, 0.4409], ["O", 0.0567, 0.5564, 0.3179], ["O", 0.6638, 0.7326, 0.0747], ["O", 0.4073, 0.1159, 0.2027], ["Ti", 0.4557, 0.9047, 0.8909], ["Ti", 0.2929, 0.1414, 0.8936], ["O", 0.19, 0.1399, 0.5583], ["Ti", 0.7143, 0.8851, 0.0994], ["O", 0.7479, 0.6476, 0.4013], ["O", 0.5537, 0.5258, 0.5096], ["O", 0.6085, 0.7807, 0.5148], ["O", 0.0357, 0.3597, 0.8896], ["O", 0.616, 0.2279, 0.1775], ["O", 0.2585, 0.4797, 0.8774], ["O", 0.7531, 0.555, 0.6555], ["O", 0.0956, 0.8328, 0.9417], ["O", 0.5967, 0.3361, 0.733], ["Ti", 0.1821, 0.7914, 0.0782], ["Ti", 0.6496, 0.3105, 0.8911], ["Ti", 0.1705, 0.3785, 0.7769], ["Ti", 0.9623, 0.078, 0.1315], ["O", 0.2008, 0.3872, 0.1109], ["O", 0.7104, 0.3448, 0.5017], ["Ti", 0.5598, 0.3812, 0.1646], ["Y", 0.0662, 0.1737, 0.4007], ["O", 0.214, 0.0936, 0.3065], ["Ti", 0.1558, 0.4685, 0.4046], ["O", 0.2267, 0.1585, 0.0362], ["Ti", 0.2967, 0.5253, 0.0307], ["O", 0.6069, 0.9334, 0.9561], ["O", 0.164, 0.8669, 0.3818], ["O", 0.0201, 0.6804, 0.5327], ["Ti", 0.0547, 0.3191, 0.0661], ["Y", 0.67, 0.722, 0.7062], ["O", 0.7246, 0.9777, 0.4588], ["Ti", 0.4294, 0.3643, 0.7169], ["O", 0.5973, 0.4004, 0.9995], ["O", 0.971, 0.1733, 0.9871], ["O", 0.1801, 0.2134, 0.7967], ["O", 0.4531, 0.3363, 0.2998], ["O", 0.8706, 0.4891, 0.4538], ["O", 0.6086, 0.1594, 0.9398], ["O", 0.8139, 0.697, 0.8284], ["Ti", 0.5298, 0.0984, 0.0985], ["O", 0.8676, 0.1896, 0.4597], ["O", 0.9857, 0.1534, 0.7111], ["O", 0.2216, 0.3194, 0.3594], ["Ti", 0.6549, 0.0402, 0.8216], ["Ti", 0.3194, 0.3921, 0.2437], ["Ti", 0.2696, 0.8917, 0.5044], ["O", 0.4072, 0.6313, 0.9802], ["O", 0.9243, 0.7979, 0.3748], ["O", 0.8298, 0.8109, 0.585], ["Y", 0.722, 0.1145, 0.3142], ["O", 0.2849, 0.8907, 0.1544], ["O", 0.7307, 0.8295, 0.2617], ["O", 0.8076, 0.048, 0.1467], ["O", 0.8515, 0.8734, 0.0109], ["Ti", 0.1881, 0.8333, 0.8067]]}, "run_times": ["r²SCAN and HSE06 on the channel in our DFT code, 2 runs (3 to 12 atoms): 24 to 45 s each on 16 vCPUs (AMD EPYC, Intel Xeon).", "melt and quench of the film with PET-MAD, 16 runs (128 atoms): 1,199 to 2,497 s each on 4 vCPUs (AMD EPYC, Intel Xeon).", "relaxation of the sheet on the film with PET-MAD and D3, 16 runs (164 atoms): 363 to 885 s each on 4 vCPUs (AMD EPYC, Intel Xeon).", "r²SCAN+rVV10 relaxation of the stack in our DFT code, 16 runs (164 atoms): 93 to 292 s each on 16 vCPUs (AMD EPYC, Intel Xeon).", "melt, quench and vibrations of the glass with PET-MAD, on its energy's gradient, 6 runs (116 atoms): 3,520 to 4,761 s each on 4 vCPUs (AMD EPYC).", "r²SCAN relaxation of the glass in our DFT code, 6 runs (116 atoms): 169 to 1,050 s each on 16 vCPUs (AMD EPYC, Intel Xeon).", "levels of the glass in our DFT code, once with HSE06 and twice with dielectric-dependent PBE0, 6 runs (116 atoms): 367 to 795 s each on 16 vCPUs (AMD EPYC, Intel Xeon)."]}